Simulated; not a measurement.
{"formula": "CdS", "space_group": "P6_3mc", "property": "the elastic constants, and the bulk, shear and Young's moduli", "method": {"name": "small strains, starting from the crystal as relaxed in r²SCAN", "program": "VASP 6.6.1", "run_in": "r²SCAN", "as_run": ["VASP strained the relaxed crystal, in r²SCAN."], "in_general": "The cell is strained slightly along each independent direction, its atoms are relaxed, and the elastic constants are read from the stresses, in the ground state's own method and magnetic order. The moduli are Hill's means for a dense polycrystal at 0 K. They say how a perfect crystal gives at first, and nothing of when it yields or breaks. Our DFT code, VASP or ABINIT gives the forces and stresses, and our own scripts fit the constants to them. Outside our DFT code they also relax the atoms, and they correct VASP's stress for its cutoff."}, "notes": ["VASP strained the relaxed crystal, in r²SCAN."], "values": {"bulk_modulus_in_GPa": 60, "shear_modulus_in_GPa": 17, "Young's_modulus_in_GPa": 47}, "structure": {"cell": {"a": 4.162, "c": 6.76}, "sites": [["Cd", "2b", "1/3", "2/3", 0], ["S", "2b", "1/3", "2/3", 0.3769]], "relaxed_in": "r²SCAN", "starting_structure": "a measured one from the Crystallography Open Database"}, "notes_on_the_results": {"notes": ["Elastic constants in GPa (atoms relaxed under strains of about 1%, x along a and y in the plane of a and b): C₁₁ = 84.5, C₁₂ = 52.0, C₁₃ = 44.4, C₃₃ = 93.1, C₄₄ = 14.9.", "A polycrystal, by Hill's mean: bulk modulus 60.4 GPa, shear modulus 17.0 GPa, Young's modulus 46.6 GPa, Poisson's ratio 0.37."]}, "run_times": {"this_calculation": ["The learned potential PET-OMat, finite-difference Hessian to precondition DFT's relaxation, 5 runs (4 atoms): 9 to 10 s each on 4 vCPUs (AMD EPYC), summing to 47 s.", "VASP, r²SCAN relaxation in a fixed cell for the elastic constants, 3 runs (4 atoms, 245 k-points): from 75 s (2 steps) to 1.9 min (3 steps) on 4 vCPUs (AMD EPYC), summing to 4.5 min.", "VASP, r²SCAN relaxation in a fixed cell for the elastic constants, 2 runs (4 atoms, 245 k-points): 64 s (2 steps) and 1.8 min (3 steps) on 16 vCPUs.", "Together these used 67 vCPU-minutes."]}}